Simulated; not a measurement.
{"step": "Ti(C2H5)CpCl2* → TiCpCl2* + C2H5*", "abbreviations": {"Cp": "cyclopentadienyl, C5H5"}, "face": "Al₃Ti(110)", "about": "Part of a network of reactions for the thermal atomic layer deposition of Al3Ti on itself. The slab was cut from the crystal at rev-vdW-DF2's lattice (a = 3.833, c = 8.610 Å), and is 8.1 Å thick, with its lowest 57% of atoms held and Al outermost. In rev-vdW-DF2 it had the lowest surface energy of 23 endings of 9 low-index faces that aren't polar, each in its smallest cell, at chemical potentials midway between those of the film's equilibria with its two neighbouring solids. In rev-vdW-DF2's tests of this slab with Cl, CO and an adatom, a finer k-mesh than the energies' moved an energy of adsorption by up to 0.03 eV (1.9%), a wider cell (where the site was the same) by 0.007 eV (0.5%), and more held layers by 0.07 eV (4.5%), where the percentages are of those energies' mean size.", "method": "Plane-wave PAW DFT in our DFT code. rev-vdW-DF2 made the structures and vibrations, from starts that learned potentials proposed, and r²SCAN+rVV10, optB88-vdW and RPBE are single points on those structures. optB88-vdW is close kin to rev-vdW-DF2, so their agreement shows little, and RPBE has no dispersion, so it binds large fragments too weakly. A star marks what is adsorbed. Each fragment is alone in its cell on a clean face, where a film that grows is crowded and rough. Energies are electronic, with no zero-point energy unless they say so. The slab is Al88Ti24, with its lowest 64 atoms held, in a cell of 1.87 nm² by 27.5 Å, with a dipole correction. Its k-mesh is 2×2 shifted for structures and 2×2 shifted for energies, which are extrapolated from a Gaussian smearing of 0.2 eV. Each energy had a search for lower electronic states. rev-vdW-DF2's also tested for a magnet, and the other methods have spin only where it found one. Wavenumbers are with the slab held still, so by the reduced mass the stretch of a bond to one of its atoms is too low, by up to about half where that atom is much the lighter. Reactants and products are each at their lowest found, and apart, from runs that aren't among those timed here. Atoms count as bonded within 1.22 times the sum of their covalent radii plus 0.1 Å, and hollows of different stacking aren't told apart.", "search": "The learned potential PET-MAD began 18 scans and 40 guesses with the bonds half made, and refined the lowest, which it also tried at 24 other places. Another learned potential climbed from 32 copies of the lowest tops. A second search began from a low pose of Ti(C2H5)CpCl2* that DFT had relaxed. DFT tried 6 of the lowest paths, and a lower one may exist. Moves between sites and conformers are taken to be faster than the step. One calculator jumped between all these structures, which is the likely cause of any warning on its trajectory's energy.", "known_errors": ["Against 15 barriers of small molecules on Ru, Rh, Ir and NiAl, derived from measurements (three are those of functionals that match molecular beams, one of them RPBE), the mean absolute error was 0.41 eV (46% of the mean size) in rev-vdW-DF2, 0.50 (55%) in r²SCAN+rVV10, 0.35 (39%) in optB88-vdW and 0.16 (18%) in RPBE. On average rev-vdW-DF2 put the 7 from the gas 0.56 eV (77%) too low, the 5 splittings on the surface 0.29 eV (31%) too low and the 3 recombinations 0.28 eV (22%) too high. In rev-vdW-DF2, 29 differences between them of over 0.2 eV (0.87 on average) were 58% off, and 86% had the right sign. So rev-vdW-DF2 missed our pass mark (0.2 eV and 25%, with differences under 50% off and 85% right in sign). RPBE met it. Trends between faces are barely tested. No measured case had a halogen, a precursor or a large ligand, or was on Mo or a silicide.", "In all 26 whole reactions that were checked against tabulated enthalpies (of metal halides, carbonyls and RuO₄), all four methods put the way from the gaseous precursor to the film too far uphill, by a mean 1.6 to 1.9 eV a molecule (47% to 57% of the mean size). Their spread doesn't show this error, and how it's shared among the steps is unknown.", "A random 162 steps were searched again on PET-MAD alone, about three times as hard and from another seed. In rev-vdW-DF2 its top was over 0.1 eV lower (about 14% of a typical barrier) in 24, and that much higher in 11. Only 10 of the lower ones were converged saddles that lead to the products, and those were at most 0.5 eV lower.", "As a test of the program alone, VASP made r²SCAN+rVV10 single points on the same structures for 1099 steps of smaller fragments without spin. Its barriers differed from our DFT code's by a mean 0.004 eV (0.6% of their mean size), and by at most 0.03."], "outcome": "In DFT a rough band between a minimum of the reactants and one of the products showed no saddle above both, so the top is the highest minimum on it.", "top_above_the_reactants_eV": {"rev-vdW-DF2": 0.41, "r²SCAN+rVV10": 0.39, "optB88-vdW": 0.37, "RPBE": 0.28, "range": "0.13 eV, 36% of their mean size (0.04 eV without RPBE)"}, "reaction_energy_eV": {"rev-vdW-DF2": -0.64, "r²SCAN+rVV10": -0.82, "optB88-vdW": -0.66, "RPBE": -1.07, "range": "0.43 eV, 54% of their mean size (0.18 eV without RPBE)", "signs": "agree"}, "rates": {"about": "By transition-state theory, at kT/h over the highest in free energy of the top and the two sides, with no tunnelling, diffusion or count of equivalent paths. Where two fragments meet, a constant is per site, and is to be multiplied by both coverages. The adsorbate's atoms vibrate harmonically on a rigid slab, with imaginary modes and those under 50 cm⁻¹ raised to that, which understates the entropy of what is loosely bound.", "°C": [200, 300, 400], "forward": {"rev-vdW-DF2_zero_point_change_to_the_top_eV": -0.01, "rev-vdW-DF2_prefactor_over_the_top_at_300_°C_per_s": "5.1e+13", "log10_rate_constant_per_s": {"rev-vdW-DF2": [9.3, 10.2, 10.8], "r²SCAN+rVV10": [9.5, 10.4, 10.9], "optB88-vdW": [9.7, 10.5, 11.1], "RPBE": [10.6, 11.3, 11.7], "range": [1.3, 1.1, 0.9], "range_without_RPBE": [0.4, 0.3, 0.3]}}, "backward": {"rev-vdW-DF2_zero_point_change_to_the_top_eV": -0.05, "rev-vdW-DF2_prefactor_over_the_top_at_300_°C_per_s": "7.3e+12", "log10_rate_constant_per_s": {"rev-vdW-DF2": [2.2, 4.1, 5.5], "r²SCAN+rVV10": [0.5, 2.7, 4.3], "optB88-vdW": [2.3, 4.3, 5.6], "RPBE": [-1.1, 1.4, 3.2], "range": [3.4, 2.9, 2.4], "range_without_RPBE": [1.8, 1.6, 1.3]}}}, "in_rev-vdW-DF2": {"apart": {"Ti(C2H5)CpCl2*": "Ti to 4 Al and 1 Ti; C to 1 Al (×3); Cl to 1 Al (×2)", "TiCpCl2*": "Ti to 4 Al and 1 Ti; Cl to 1 Al (×2)", "C2H5*": "C to 1 Al"}, "along_the_path": {"before": {"eV_against_the_top_on_the_structures_mesh": -0.4, "parting_Ti1–C2_Å": 2.42, "bonded": "Ti to 4 Al and 1 Ti; C to 1 Al (×3); Cl to 1 Al (×2)"}, "top": {"eV_against_the_top_on_the_structures_mesh": 0.0, "parting_Ti1–C2_Å": 3.56, "bonded": "Ti to 4 Al and 1 Ti; C to 1 Al (×3); Cl to 1 Al (×2)"}, "after": {"eV_against_the_top_on_the_structures_mesh": 0.0, "parting_Ti1–C2_Å": 3.56, "bonded": "Ti to 4 Al and 1 Ti; C to 1 Al (×3); Cl to 1 Al (×2)"}}, "at_the_top": {"bonds_to_the_slab_Å": {"Ti1–Ti(s)": [2.6], "Ti1–Al(s)": [2.74, 2.91, 2.92, 3.01], "C2–Al(s)": [2.06], "C9–Al(s)": [2.46], "C11–Al(s)": [2.29], "Cl19–Al(s)": [2.47], "Cl20–Al(s)": [2.44]}, "own_bonds_Å": {"C2–C5": 1.53, "Ti1–C11": 2.58, "C9–C11": 1.47, "Ti1–H12": 2.14, "C11–C13": 1.46, "C13–C15": 1.38, "C9–C17": 1.4, "C15–C17": 1.43, "Ti1–Cl19": 2.36, "Ti1–Cl20": 2.39}, "bader_charge_e": -1.87, "bader_charges_e": {"Ti1": 1.04, "C2": -0.6, "C5": 0.03, "C9": -0.24, "C11": -0.46, "C13": -0.09, "C15": -0.03, "C17": -0.14, "Cl19": -0.74, "Cl20": -0.75}, "work_function_eV": {"clean": 4.31, "with_it": 4.25}, "d_band_centre_of_the_bonded_atoms_when_clean_eV": 1.23, "moment_of_the_cell_μB": 0.36, "largest_move_of_a_slab_atom_Å": 0.27, "wavenumbers_cm-1": "58 64 70 80 88 95 107 120 135 144 157 159 168 175 182 189 205 242 280 340 389 553 577 588 727 745 785 807 830 872 882 886 927 944 987 1007 1050 1060 1097 1124 1194 1203 1276 1360 1364 1386 1391 1430 1447 1458 2856 2907 2913 2958 2963 2980 3099 3113 3122 3134", "structure_Å": "Ti1 0.00 0.00 1.34; C2 -0.60 -3.41 2.20; H3 -1.63 -3.12 2.44; H4 -0.60 -4.50 2.05; C5 0.35 -3.04 3.34; H6 0.27 -1.98 3.62; H7 0.13 -3.63 4.25; H8 1.41 -3.22 3.08; C9 -1.50 3.09 2.33; H10 -2.48 2.60 2.35; C11 -0.22 2.38 2.31; H12 -0.16 1.45 2.91; C13 0.79 3.40 2.58; H14 1.85 3.20 2.68; C15 0.17 4.63 2.70; H16 0.67 5.58 2.87; C17 -1.24 4.45 2.56; H18 -1.99 5.23 2.67; Cl19 2.13 -0.05 2.37; Cl20 -2.13 -0.38 2.36; Ti(s) 0.04 -0.19 -1.25; Al(s) 2.51 0.64 0.03; Al(s) -2.39 -1.02 0.02; Al(s) 0.35 2.41 0.09; Al(s) -0.22 -2.80 0.26; Al(s) -1.81 4.05 0.08"}}, "notes": ["Whatever has over nine atoms other than H is in a wider cell than the rest. Each energy is taken against its own cell's clean slab.", "Another path has a saddle in rev-vdW-DF2, at +0.26 eV from this top."], "doubts": ["Some of these results are doubtful; see the notes after them."], "notes_on_the_results": {"doubts": ["Ti(C2H5)CpCl2* is 0.31 eV higher in rev-vdW-DF2 in the lowest pose found with no bond past the usual limit.", "TiCpCl2* has a moment in r²SCAN+rVV10 that differs from rev-vdW-DF2's by over 2 μB, so that energy may include the slab's own magnetism.", "The top has a moment in r²SCAN+rVV10 that differs from rev-vdW-DF2's by over 2 μB, so that energy may include the slab's own magnetism."]}, "run_times": ["a search for a fragment's poses with the learned potential PET-MAD (132 atoms): 1,024 s on 16 vCPUs (AMD EPYC).", "a search for a step's saddles with the learned potential PET-MAD, 2 runs (132 atoms): 3,503 to 4,974 s each on 16 vCPUs (AMD EPYC, Intel Xeon).", "rev-vdW-DF2 search for a saddle and its ends in our DFT code, with the learned potential PET-MAD choosing the steps, 3 runs (132 atoms): 1,498 to 8,552 s each on 16 vCPUs (AMD EPYC, Intel Xeon).", "rev-vdW-DF2 relaxation of a slab in our DFT code (112 atoms): 39 s on 16 vCPUs (AMD EPYC).", "rev-vdW-DF2 single point on a slab in our DFT code, with a search for lower electronic states, 3 runs (112 to 132 atoms): 21 to 271 s each on 16 vCPUs (AMD EPYC).", "r²SCAN+rVV10 single point on a slab in our DFT code, with a search for lower electronic states, 2 runs (112 to 132 atoms): 121 to 1,931 s each on 16 vCPUs (AMD EPYC, Intel Xeon).", "optB88-vdW single point on a slab in our DFT code, with a search for lower electronic states, 2 runs (112 to 132 atoms): 41 to 254 s each on 16 vCPUs (AMD EPYC, Intel Xeon).", "RPBE single point on a slab in our DFT code, with a search for lower electronic states, 2 runs (112 to 132 atoms): 27 to 344 s each on 16 vCPUs (AMD EPYC, Intel Xeon).", "searches for saddles and their ends with a learned potential, and not DFT (132 atoms): 25 s on one shared H100.", "rev-vdW-DF2 force constants of an adsorbate by finite differences in our DFT code, 4 runs (132 atoms): 1,023 to 4,275 s each on 16 vCPUs (AMD EPYC, Intel Xeon)."]}